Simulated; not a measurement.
{"formula": "Co3Si", "space_group": "Pmmn", "property": "electric field gradients and quadrupole couplings", "method": {"name": "r²SCAN", "program": "dft", "known_error": "In our tests on 74 crystals, none a known magnet or with a U, 83 quadrupole couplings lay typically 10% from the measured ones, but small ones can be far off, and in four salts with nearly degenerate d orbitals Fe's Mössbauer splittings were mostly 1.6 to 3 times too large."}, "notes": ["The gradients are for atoms at rest. Vzz is the tensor's principal value of largest size. A coupling is the size of eQVzz/h, for the isotope's tabulated quadrupole moment Q (Stone, IAEA, INDC(NDS)-0833, 2021). A site's number counts its element's sites in the structure's order.", "The gradients are those of the magnetic state, whose order, uneven filling of the orbitals or slight distortion can give a site a gradient or an asymmetry that the structure's symmetry forbids. Where it makes a site's atoms differ, the largest is given. An NQR line leaves out the hyperfine field of that order, which would split it.", "The remaining notes are on the crystal's structure and ground state.", "r²SCAN puts the magnetic metals Cr, Fe and Co too low in energy beside many of their compounds, so one that has been made can seem unstable, most of all where that element is among its competing phases.", "r²SCAN can give a metal moments that are too large, or that the real one lacks, and can choose the wrong order."], "caution": "Some of these results are doubtful; see the notes after them.", "structure": {"origin_choice": 2, "cell": {"a": 4.011, "b": 4.878, "c": 4.319}, "sites": [["Co", "2a", 0.25, 0.25, 0.1513], ["Co", "4e", 0.25, 0.0022, 0.6569], ["Si", "2b", 0.25, 0.75, 0.1627]], "relaxed_in": "r²SCAN", "starting_structure": "a calculated one from the Alexandria database"}, "values": {"sites": {"Co1": {"Vzz_1e21_V_per_m2": -1.04, "asymmetry": 0.19, "Vzz_axis": "along c", "isotope": "59Co", "quadrupole_coupling_size_MHz": 10.6, "highest_NQR_line_MHz": 2.26}, "Co2": {"Vzz_1e21_V_per_m2": 1.43, "asymmetry": 0.29, "Vzz_axis": "along a", "isotope": "59Co", "quadrupole_coupling_size_MHz": 14.5, "highest_NQR_line_MHz": 3.08}, "Si": {"Vzz_1e21_V_per_m2": 0.48, "asymmetry": 0.94}}}, "ground_state": {"method": "r²SCAN", "program": "dft", "energy_above_hull_meV_per_atom": 81, "magnetic_order": "ferromagnetic"}, "notes_on_the_results": {"notes": ["By Löwdin's projections, Co1's d orbitals hold 7.91 electrons, and dxy + dx²−y² − (dxz + dyz)/2 − dz² is +0.04, with z along the axis of Vzz; Co2's d orbitals hold 7.86 electrons, and dxy + dx²−y² − (dxz + dyz)/2 − dz² is +0.04, with z along the axis of Vzz. These counts move charge from anions to cations, so they compare only between sites with like neighbours, and to about 0.03 electron. A positive imbalance makes Vzz more positive, but uneven p orbitals, which aren't counted, often outweigh it.", "At Si, a coarser mesh of k-points may change the gradient by up to a quarter, or by 0.04 × 10²¹ V/m² where it is small.", "Where the asymmetry is near 1, Vzz's sign and axis say little.", "The remaining notes are on the crystal's structure and ground state.", "Another structure of this formula, one built by analogy with a form of Fe₃Si, in space group Fm-3m, lies 81 meV per atom below the crystal."]}, "run_times": {"this_property": ["r²SCAN single point with electric field gradients, 2 runs (8 atoms, spin-polarised): 63 s (2,178 k-points) and 2.0 min (4,620 k-points) on 16 vCPUs (AMD EPYC).", "r²SCAN single point (8 atoms, 1,008 k-points, spin-polarised): 32 s on 16 vCPUs (AMD EPYC).", "Together these used 57 vCPU-minutes."]}}